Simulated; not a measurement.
{"formula": "BaPoTeO6", "space_group": "P312", "property": "refractive index and optical absorption", "method": {"name": "r²SCAN with spin–orbit coupling, by independent particles, with the shift that would give HSE06's gap without the coupling, and without excitons, local fields or phonons", "program": "dft", "known_error": "In our tests it missed 15 measured gaps of compounds of Tl, Pb or Bi by 0.4 eV on average, mostly too low, and eight refractive indices were 4% too high."}, "notes": ["Each transition is smeared by 0.1 eV, which limits how well an onset is placed.", "The remaining notes are on the crystal's structure and ground state.", "Nearly all the compounds of Po from which the hull is built are copies of like elements' compounds, so a missing competing phase is likelier than usual.", "Without spin–orbit coupling, the gap in r²SCAN of a compound of Pb, Bi or Po can be far wider than the real one, as it is in PbTe and Bi₂Te₃.", "With spin–orbit coupling a gap in r²SCAN is usually too narrow, so it needn't be nearer the real one than the gap without."], "values": {"refractive_index_at_long_wavelengths": 2.03, "electronic_permittivity": 4.11, "refractive_index_at_589_nm": 2.11, "refractive_index_at_589_nm_by_polarisation": {"across c": 2.16, "along c": 1.99}, "birefringence_at_long_wavelengths": 0.154, "birefringence_at_589_nm": 0.171, "abbe_number": 16, "onset_of_direct_absorption_at_1_per_μm_eV": 3.54, "onset_above_band_gap_eV": 0.08, "onset_of_direct_absorption_at_10_per_μm_eV": 3.74, "direct_absorption_at_589_nm_per_μm": 0, "efficiency_of_an_ideal_solar_cell_0.5_μm_thick_by_direct_absorption_percent": 1.0}, "structure": {"cell": {"a": 5.652, "c": 5.603}, "sites": [["Ba", "1a", 0, 0, 0], ["Po", "1d", "1/3", "2/3", 0.5], ["Te", "1f", "2/3", "1/3", 0.5], ["O", "6l", 0.3984, 0.0406, 0.6987]], "relaxed_in": "r²SCAN", "starting_structure": "a guess, made by putting other elements into another crystal's structure, with its cell estimated from like compounds, by learned potentials and a fit to DFT's volumes"}, "ground_state": {"method": "r²SCAN", "program": "dft", "energy_above_hull_meV_per_atom": 26, "magnetic_order": "none"}, "notes_on_the_results": {"notes": ["Every transition is moved up by 0.76 eV, which without the coupling would make the least direct gap 4.42 eV, as in HSE06. The coupling narrows r²SCAN's least direct gap by 0.88 eV, to 2.78 eV, which the shift makes 3.54 eV. It narrows r²SCAN's band gap by 0.54 eV, and the same change turns the 4.01 eV in HSE06 into 3.47 eV.", "The polarisations' onsets lie close together: their spread, from where one reaches 1 per μm to where all do, is 0.01 eV.", "Up to 11 eV, the mean ε₂, smoothed by 0.1 eV, has 6 peaks, of which the lowest in energy and the most prominent are 3.4 at 4.0 eV, 5.1 at 4.9 eV, 4.9 at 6.2 eV and 3.3 at 8.2 eV.", "Without the coupling, by the same functional and shift, absorption would reach 1 per μm at 4.42 eV, which is 0.41 eV above its band gap of 4.01 eV; the index at 589 nm would be 2.04; the Abbe number would be 23.5; a film's efficiency would be 0.0%."]}, "run_times": {"this_property": ["HSE06 single point with band energies (9 atoms, 4×4×4 k-mesh, bands at 2 k-points): 18 s on 16 vCPUs (AMD EPYC).", "r²SCAN+SOC single point with band energies (9 atoms, 4×4×4 k-mesh, with a search for the band edges over many further k-points): 31 s on 16 vCPUs (AMD EPYC).", "r²SCAN+SOC single point with independent-particle optics (9 atoms, 150 k-points, 9,600-point k-mesh for the optics, 74 empty bands): 55 min on 16 vCPUs (Intel Xeon).", "r²SCAN single point with independent-particle optics (9 atoms, 150 k-points, 9,600-point k-mesh for the optics, 37 empty bands): 6.8 min on 16 vCPUs (Intel Xeon).", "r²SCAN single point with independent-particle optics (9 atoms, 5×5×5 k-mesh, 37 empty bands, k·p interpolation between the k-points): 8.5 min on 4 vCPUs (Intel Xeon).", "Together these used 17 vCPU-hours."]}}